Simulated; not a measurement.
{"material": "amorphous Zr₅₀Nb₂₉Ta₁₄Ni₇", "family": "amorphous metals", "design": {"base": "Zr", "second": "Ni", "second_percent": 7, "third": "Ta", "third_percent": 14, "fourth": "Nb", "fourth_percent": 29}, "nominal_atomic_percent": {"Nb": 29.0, "Ni": 7.0, "Ta": 14.0, "Zr": 50.0}, "method": "One cell of this glass, which learned potentials quenched from the melt and DFT then relaxed. One cell's values scatter about the glass's. So fast a quench leaves more disorder than a real glass has, and the composition may really crystallise or unmix. VASP then calculated the cells in r²SCAN at one k-point, without spin. A cell counts as relaxed if no force is over 0.15 eV/Å. For the moduli, our DFT code relaxed the atoms of this cell further, to a tolerance of 0.01 eV/Å, in r²SCAN at one k-point, at VASP's volume and with spin treated as in VASP. No atom moved by more than 0.06 Å. Our DFT code then relaxed the atoms again under each of six strains, at ±1%. A cell gives no moduli if an atom then moves by over 0.15 Å. One k-point is coarse for a metal, so a finer mesh could move the moduli either way. The moduli are Voigt's averages, an upper bound. Neighbours are counted within the mean of their solid-angle shells, and their means are over the atoms. The mean bond length averages each kind of bond's median. The formation energy is from the elements' crystals and molecules, whose runs had their own cutoff and k-meshes, with no correction.", "check_against_measurements": {"summary": "Against measurements on amorphous metals, this method's mean error, and its root-mean-square error in a change, were: density 3% high and 9% (31 cases); Young's modulus 9% low and 17% (58 cases, and 2 with no value). Over amorphous materials of all sorts, they were 1% high and 2% for 50 bond lengths, and 1% high and 13% for 53 coordination numbers. No formation energy or thermal conductivity was compared. Magnetisations were compared almost only for alloys rich in Fe, Co and Ni. The spins start parallel, so a dilute alloy can keep a moment here and really be no ferromagnet, as Co₄₅Y₅₅ did, with 0.12 T. Moduli for which DFT relaxed the atoms under strain, as here, weren't compared with measurements. In those that were, a learned potential proposed how the atoms shift, which relaxes them less fully, and so gives stiffer values. So this record's method is probably further below measured moduli, on average, than that comparison shows.", "properties": {"density": {"bar": "missed, with an error in a change of 9%, against a bar of 5.5% and 80% for predicting no change", "least_change_taken_as_resolved": "10%"}, "Young's modulus": {"bar": "unchecked", "least_change_taken_as_resolved": "22%"}}}, "atoms_in_the_cell": {"Nb": 28, "Ni": 7, "Ta": 14, "Zr": 49}, "density_g_per_cm3": 8.381, "youngs_modulus_gpa": 64.611, "mean_coordination": 12.449, "mean_bond_length_angstrom": 3.085, "formation_energy_ev_per_atom": 0.106, "bulk_modulus_gpa": 120.549, "shear_modulus_gpa": 22.901, "failures": [], "structure_from_the_learned_potential": {"cubic_cell_side_angstrom": 12.588, "positions_angstrom": {"Nb": [[4.138, 11.583, 7.551], [7.733, 7.644, 12.409], [4.972, 6.606, 8.808], [0.198, 1.857, 5.442], [11.583, 4.784, 8.42], [10.586, 2.923, 1.219], [12.212, 6.893, 10.426], [9.225, 9.982, 0.842], [6.089, 5.067, 6.632], [6.53, 5.784, 1.734], [1.581, 3.657, 7.041], [11.105, 4.204, 11.346], [3.126, 10.477, 5.119], [5.425, 3.258, 0.659], [3.25, 3.616, 11.651], [3.705, 4.448, 8.802], [4.027, 10.758, 12.451], [10.563, 7.278, 0.093], [3.216, 2.468, 1.857], [3.541, 5.607, 6.012], [10.511, 2.752, 6.211], [9.724, 11.323, 10.992], [5.683, 0.47, 0.326], [10.067, 1.759, 3.501], [2.502, 11.504, 9.875], [5.642, 1.214, 3.02], [5.73, 5.532, 11.373], [12.075, 5.228, 5.641]], "Ni": [[9.87, 10.104, 4.159], [6.025, 0.717, 7.84], [2.695, 7.995, 5.587], [6.83, 7.907, 10.171], [5.216, 2.271, 10.713], [11.821, 3.613, 3.59], [7.996, 2.206, 7.469]], "Ta": [[1.149, 4.263, 10.034], [3.17, 0.812, 12.146], [2.458, 9.465, 7.805], [1.014, 11.442, 3.8], [9.536, 3.028, 9.154], [9.076, 5.254, 0.798], [7.694, 2.907, 2.123], [10.914, 7.311, 7.842], [3.459, 12.145, 2.424], [5.093, 12.31, 10.146], [11.345, 5.962, 2.56], [7.127, 6.645, 4.807], [10.397, 1.364, 11.209], [11.716, 9.576, 12.111]], "Zr": [[9.498, 8.789, 10.095], [5.237, 4.169, 3.738], [7.473, 9.534, 5.063], [6.926, 10.474, 11.623], [0.208, 9.169, 5.772], [2.812, 6.388, 10.975], [8.2, 11.979, 3.242], [1.227, 11.316, 0.703], [2.858, 1.021, 4.855], [2.734, 9.286, 2.393], [0.902, 7.428, 0.745], [9.168, 4.707, 3.811], [11.077, 12.177, 1.434], [2.92, 1.674, 9.07], [1.863, 9.083, 11.057], [4.669, 2.606, 6.557], [0.596, 1.977, 11.972], [7.78, 7.617, 7.653], [6.536, 3.656, 9.048], [1.443, 6.667, 7.972], [7.968, 3.239, 11.698], [4.722, 7.415, 3.633], [12.36, 1.998, 8.809], [3.491, 5.57, 1.527], [0.744, 4.47, 0.871], [4.842, 8.015, 0.213], [5.592, 11.955, 5.099], [4.667, 9.333, 9.808], [5.895, 10.279, 2.175], [7.08, 10.614, 8.346], [8.445, 0.483, 0.562], [8.559, 7.802, 2.574], [11.706, 9.165, 2.573], [8.924, 5.844, 10.095], [9.908, 9.953, 7.063], [1.058, 11.964, 7.081], [10.363, 0.129, 8.265], [11.115, 12.128, 5.038], [10.159, 7.483, 5.011], [5.055, 8.475, 6.597], [12.35, 9.603, 8.881], [7.724, 0.743, 9.921], [8.293, 12.517, 6.246], [7.469, 2.523, 5.067], [12.505, 12.024, 10.614], [1.21, 6.894, 3.827], [0.633, 1.454, 2.483], [1.952, 3.954, 3.975], [9.03, 4.979, 6.906]]}}, "structure_relaxed_by_dft": {"cubic_cell_side_angstrom": 12.566, "positions_angstrom": {"Nb": [[4.193, 11.475, 7.537], [7.635, 7.719, 12.457], [5.06, 6.548, 8.884], [0.244, 1.818, 5.536], [11.568, 4.85, 8.439], [10.52, 2.936, 1.215], [12.132, 6.952, 10.387], [9.195, 9.994, 0.849], [6.213, 4.943, 6.649], [6.454, 5.895, 1.864], [1.551, 3.585, 7.08], [11.107, 4.334, 11.502], [3.173, 10.356, 5.056], [5.508, 3.338, 0.675], [3.359, 3.684, 11.515], [3.626, 4.526, 8.579], [4.026, 10.726, 12.445], [10.383, 7.289, 0.068], [3.278, 2.449, 1.892], [3.617, 5.619, 5.949], [10.561, 2.82, 6.239], [9.705, 11.338, 10.987], [5.644, 0.5, 0.296], [10.1, 1.743, 3.544], [2.492, 11.49, 9.853], [5.63, 1.167, 3.038], [5.777, 5.499, 11.407], [12.089, 5.202, 5.592]], "Ni": [[9.842, 10.006, 4.232], [6.004, 0.746, 7.826], [2.633, 7.911, 5.476], [6.821, 7.905, 10.172], [5.277, 2.211, 10.732], [11.829, 3.674, 3.568], [7.991, 2.31, 7.436]], "Ta": [[1.117, 4.387, 10.131], [3.174, 0.939, 12.077], [2.441, 9.392, 7.781], [1.032, 11.415, 3.782], [9.559, 3.02, 9.161], [8.852, 5.206, 0.774], [7.705, 2.795, 2.128], [10.909, 7.35, 7.816], [3.486, 12.067, 2.441], [5.065, 12.27, 10.126], [11.254, 5.812, 2.344], [7.019, 6.631, 4.869], [10.368, 1.364, 11.211], [11.773, 9.528, 12.177]], "Zr": [[9.492, 8.809, 10.141], [5.237, 4.183, 3.758], [7.418, 9.522, 5.183], [6.915, 10.453, 11.578], [0.215, 9.154, 5.648], [2.8, 6.462, 10.801], [8.232, 11.919, 3.297], [1.26, 11.408, 0.66], [2.856, 0.98, 4.855], [2.538, 9.235, 2.294], [0.83, 7.217, 0.612], [9.108, 4.744, 3.804], [11.058, 12.202, 1.371], [2.972, 1.658, 8.995], [1.872, 9.066, 11.056], [4.695, 2.589, 6.493], [0.524, 1.974, 12.004], [7.727, 7.593, 7.728], [6.441, 3.623, 9.052], [1.394, 6.664, 7.85], [7.96, 3.172, 11.626], [4.645, 7.534, 3.616], [12.404, 2.036, 8.942], [3.532, 5.578, 1.508], [0.932, 4.291, 0.957], [4.73, 8.009, 0.081], [5.559, 11.89, 5.05], [4.701, 9.319, 9.762], [5.917, 10.253, 2.143], [7.101, 10.574, 8.299], [8.366, 0.413, 0.554], [8.534, 7.817, 2.64], [11.667, 9.155, 2.56], [8.888, 5.835, 10.102], [9.868, 9.994, 7.076], [1.084, 11.949, 7.105], [10.374, 0.18, 8.233], [11.152, 12.033, 5.11], [10.192, 7.445, 4.974], [4.987, 8.369, 6.613], [12.305, 9.684, 8.82], [7.698, 0.688, 9.828], [8.221, 12.509, 6.268], [7.513, 2.527, 5.043], [12.463, 11.951, 10.621], [1.128, 6.83, 3.663], [0.63, 1.46, 2.565], [1.959, 3.912, 4.019], [9.114, 5.0, 6.873]]}}, "run_times": ["tight r²SCAN relaxation in our DFT code, 6 runs (98 to 102 atoms): 60 to 182 s each on 16 vCPUs (AMD EPYC, Intel Xeon).", "r²SCAN relaxations in our DFT code at a strain of each sign, 22 runs (98 to 102 atoms): 109 to 258 s each on 16 vCPUs (AMD EPYC, Intel Xeon)."]}